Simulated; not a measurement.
{"material": "InP/Hg₀.₁₂₅Zn₀.₈₇₅Se₀.₅Te₀.₅ on InP(110)", "family": "junctions between semiconductors of different families", "design": {"substrate": "InP", "face": "110", "first": "InP", "second": "Hg0.125Zn0.875Se0.5Te0.5"}, "junction": "InP/Hg₀.₁₂₅Zn₀.₈₇₅Se₀.₅Te₀.₅ on InP(110)", "substrate": "InP", "face": "110", "method": "VASP. Each layer is strained to the substrate's lattice and relaxed in r²SCAN+rVV10. Its band edges are HSE06's, plus the shift that spin–orbit coupling gives the valence edge in r²SCAN. A superlattice of the two, relaxed in r²SCAN, lines them up. An alloy's conduction edge is the centre of its lowest unfolded valley. Its valence edge comes from the centre of its cell's three top levels, split again by the standard three-band formula, with its parents' calculated splitting under this strain and the cell's own strength of spin–orbit coupling.", "check_against_measurements": {"summary": "Against 14 measured junctions between families, the barrier for holes missed by 0.38 eV on average and by up to 0.75. Ten have germanium or its tin alloy as one side, six of them from one laboratory, and all ten steps came out too large in size. Only two join a III–V to a II–VI, and both came out about 0.2 eV too small. The other two, with silicon and copper chloride, came out 0.6 eV too small, and silicon-rich layers were left out of these rules after that was seen. Ten were measured on (001), where the offset depends on the interface's make-up, and all were calculated on (110). Barriers for electrons missed by 0.34 on average, their changes were no better than predicting none, and the gaps weren't scored.", "properties": {"barrier for holes": {"bar": "missed, with values 0.38 eV off on average against a bar of 0.34, though its error in a change is 0.17 where predicting no change has 0.49", "least_change_taken_as_resolved": "0.65 eV"}}, "failed": {"barrier for electrons": "an error in a change of 0.34 eV, against a bar of 0.17 and 0.33 for predicting no change"}}, "limits": "The atoms are at rest and the interfaces abrupt. Each layer is taken as coherent and uniform, whether or not it could be grown so. This method's gaps are mostly too small, by up to about 0.3 eV in cubic III–V compounds, 0.5 in cubic II–VI ones and 0.9 in ZnO, so it can close a narrow gap that is really open. Real interfaces between families mix and dope each other, which is left out. Against the centre of the top levels in cells of 256 atoms, in r²SCAN without spin–orbit coupling, an alloy's valence edge was mostly within 0.04 eV, but up to 0.12 too low in alloys of very unlike anions, whose highest, partly localised level lay up to 0.18 above it. The small cell also mixes the valleys, so the conduction edge can lie 0.3 eV above the cell's lowest level, and is then uncertain by about 0.1.", "definition": "A barrier is the step in energy that a carrier meets in passing from the first layer into the second, as the mean of the superlattice's two interfaces. For electrons it is the second layer's conduction edge less the first's, and for holes the first layer's valence edge less the second's.", "barriers_eV": {"HSE06": {"electrons": 0.359, "holes": -0.019}, "HSE06 with spin–orbit coupling": {"electrons": 0.359, "holes": -0.181}}, "alignment_as_calculated": "of type II, with electrons in the first layer and holes in the second, whose edges lie 1.20 eV apart, though its smaller barrier is near enough to zero for the method's error to change the type", "first_layer": {"material": "InP", "cell": "four atoms", "unstrained_a_by_Vegards_law_A": 5.885, "mean_strain_in_plane_percent": 0.0, "strain_along_growth_axis_percent": -0.0, "mean_tensile_stress_in_plane_GPa": -0.0, "mean_bond_lengths_A": {"In–P": 2.548}, "band_gap_eV": {"HSE06": 1.411, "HSE06 with spin–orbit coupling": 1.384}, "HSE06_valleys_above_conduction_edge_eV": {"Γ": [0.0], "L": [0.81, 0.81, 0.81, 0.81], "X": [0.97, 0.97, 0.97], "Δ": [1.04, 1.04, 1.04]}, "r2SCAN_splitting_of_top_two_valence_bands_eV": 0.0, "structure_before_relaxing": {"cell_A": [[4.161, 0.0, 0.0], [0.0, 5.885, 0.0], [0.0, 0.0, 4.161]], "symbols": ["In", "P", "In", "P"], "positions_A": [[0.0, 0.0, 1.04], [0.0, 1.471, 3.121], [2.081, 2.942, 3.121], [2.081, 4.414, 1.04]]}, "structure_after_relaxing": {"cell_A": [[4.161, 0.0, 0.0], [0.0, 5.885, 0.0], [0.0, 0.0, 4.161]], "symbols": ["In", "P", "In", "P"], "positions_A": [[0.0, 0.0, 1.04], [0.0, 1.471, 3.121], [2.081, 2.942, 3.121], [2.081, 4.414, 1.04]]}}, "second_layer": {"material": "Hg0.125Zn0.875Se0.5Te0.5", "cell": "one special quasirandom structure of 32 atoms", "unstrained_a_by_Vegards_law_A": 5.927, "mean_strain_in_plane_percent": -0.71, "strain_along_growth_axis_percent": 0.64, "mean_tensile_stress_in_plane_GPa": -0.6, "mean_bond_lengths_A": {"Hg–Se": 2.658, "Hg–Te": 2.762, "Zn–Se": 2.466, "Zn–Te": 2.619}, "band_gap_eV": {"HSE06": 1.751, "HSE06 with spin–orbit coupling": 1.562}, "HSE06_valleys_above_conduction_edge_eV": {"Γ": [0.0], "L": [1.01, 1.03, 0.9, 0.84], "X": [1.49, 1.44, 1.35], "Δ": [1.52, 1.48, 1.4]}, "splitting_of_top_two_valence_bands_from_its_parents_under_this_strain_eV": 0.049, "small_cells_own_highest_level_above_the_valence_edge_eV": 0.063, "structure_before_relaxing": {"cell_A": [[8.323, 0.0, 0.0], [0.0, 11.77, 0.0], [0.0, 0.0, 8.418]], "symbols": ["Hg", "Se", "Zn", "Te", "Zn", "Se", "Zn", "Se", "Zn", "Te", "Zn", "Te", "Zn", "Se", "Zn", "Te", "Zn", "Te", "Zn", "Se", "Zn", "Se", "Zn", "Se", "Zn", "Te", "Zn", "Te", "Zn", "Te", "Hg", "Se"], "positions_A": [[0.0, 0.0, 1.052], [0.0, 1.471, 3.157], [2.081, 2.942, 3.157], [2.081, 4.414, 1.052], [0.0, 0.0, 5.261], [0.0, 1.471, 7.366], [2.081, 2.942, 7.366], [2.081, 4.414, 5.261], [0.0, 5.885, 1.052], [0.0, 7.356, 3.157], [2.081, 8.828, 3.157], [2.081, 10.299, 1.052], [0.0, 5.885, 5.261], [0.0, 7.356, 7.366], [2.081, 8.828, 7.366], [2.081, 10.299, 5.261], [4.161, 0.0, 1.052], [4.161, 1.471, 3.157], [6.242, 2.942, 3.157], [6.242, 4.414, 1.052], [4.161, 0.0, 5.261], [4.161, 1.471, 7.366], [6.242, 2.942, 7.366], [6.242, 4.414, 5.261], [4.161, 5.885, 1.052], [4.161, 7.356, 3.157], [6.242, 8.828, 3.157], [6.242, 10.299, 1.052], [4.161, 5.885, 5.261], [4.161, 7.356, 7.366], [6.242, 8.828, 7.366], [6.242, 10.299, 5.261]]}, "structure_after_relaxing": {"cell_A": [[8.323, 0.0, 0.0], [0.0, 11.77, 0.0], [0.0, 0.0, 8.436]], "symbols": ["Hg", "Se", "Zn", "Te", "Zn", "Se", "Zn", "Se", "Zn", "Te", "Zn", "Te", "Zn", "Se", "Zn", "Te", "Zn", "Te", "Zn", "Se", "Zn", "Se", "Zn", "Se", "Zn", "Te", "Zn", "Te", "Zn", "Te", "Hg", "Se"], "positions_A": [[0.055, 0.259, 1.065], [-0.031, 1.649, 3.325], [1.997, 2.978, 3.295], [2.047, 4.312, 1.041], [-0.078, 0.146, 5.27], [-0.03, 1.633, 7.226], [2.097, 2.885, 7.259], [2.066, 4.365, 5.296], [-0.086, 5.839, 0.972], [-0.033, 7.291, 3.188], [2.096, 8.804, 3.19], [2.159, 10.237, 1.008], [0.011, 5.761, 5.341], [0.065, 7.172, 7.349], [1.98, 8.687, 7.345], [2.046, 10.343, 5.307], [4.136, 0.169, 0.936], [4.172, 1.544, 3.182], [6.312, 3.076, 3.186], [6.279, 4.332, 1.024], [4.236, 0.047, 5.348], [4.189, 1.536, 7.328], [6.223, 2.977, 7.352], [6.266, 4.377, 5.3], [4.256, 5.724, 1.08], [4.201, 7.266, 3.201], [6.235, 8.91, 3.313], [6.177, 10.364, 1.144], [4.164, 5.655, 5.248], [4.092, 7.16, 7.353], [6.301, 8.819, 7.294], [6.271, 10.462, 5.205]]}}, "superlattice_before_relaxing": {"cell_A": [[8.323, 0.0, 0.0], [0.0, 11.77, 0.0], [0.0, 0.0, 33.517]], "symbols": ["In", "P", "In", "P", "In", "P", "In", "P", "In", "P", "In", "P", "In", "P", "In", "P", "In", "P", "In", "P", "In", "P", "In", "P", "In", "P", "In", "P", "In", "P", "In", "P", "In", "P", "In", "P", "In", "P", "In", "P", "In", "P", "In", "P", "In", "P", "In", "P", "In", "P", "In", "P", "In", "P", "In", "P", "In", "P", "In", "P", "In", "P", "In", "P", "Hg", "Se", "Zn", "Te", "Zn", "Se", "Zn", "Se", "Zn", "Te", "Zn", "Te", "Zn", "Se", "Zn", "Te", "Zn", "Te", "Zn", "Se", "Zn", "Se", "Zn", "Se", "Zn", "Te", "Zn", "Te", "Zn", "Te", "Hg", "Se", "Hg", "Se", "Zn", "Te", "Zn", "Se", "Zn", "Se", "Zn", "Te", "Zn", "Te", "Zn", "Se", "Zn", "Te", "Zn", "Te", "Zn", "Se", "Zn", "Se", "Zn", "Se", "Zn", "Te", "Zn", "Te", "Zn", "Te", "Hg", "Se"], "positions_A": [[0.0, 0.0, 1.04], [0.0, 1.471, 3.121], [2.081, 2.942, 3.121], [2.081, 4.414, 1.04], [0.0, 0.0, 5.202], [0.0, 1.471, 7.282], [2.081, 2.942, 7.282], [2.081, 4.414, 5.202], [0.0, 0.0, 9.363], [0.0, 1.471, 11.444], [2.081, 2.942, 11.444], [2.081, 4.414, 9.363], [0.0, 0.0, 13.524], [0.0, 1.471, 15.605], [2.081, 2.942, 15.605], [2.081, 4.414, 13.524], [0.0, 5.885, 1.04], [0.0, 7.356, 3.121], [2.081, 8.828, 3.121], [2.081, 10.299, 1.04], [0.0, 5.885, 5.202], [0.0, 7.356, 7.282], [2.081, 8.828, 7.282], [2.081, 10.299, 5.202], [0.0, 5.885, 9.363], [0.0, 7.356, 11.444], [2.081, 8.828, 11.444], [2.081, 10.299, 9.363], [0.0, 5.885, 13.524], [0.0, 7.356, 15.605], [2.081, 8.828, 15.605], [2.081, 10.299, 13.524], [4.161, 0.0, 1.04], [4.161, 1.471, 3.121], [6.242, 2.942, 3.121], [6.242, 4.414, 1.04], [4.161, 0.0, 5.202], [4.161, 1.471, 7.282], [6.242, 2.942, 7.282], [6.242, 4.414, 5.202], [4.161, 0.0, 9.363], [4.161, 1.471, 11.444], [6.242, 2.942, 11.444], [6.242, 4.414, 9.363], [4.161, 0.0, 13.524], [4.161, 1.471, 15.605], [6.242, 2.942, 15.605], [6.242, 4.414, 13.524], [4.161, 5.885, 1.04], [4.161, 7.356, 3.121], [6.242, 8.828, 3.121], [6.242, 10.299, 1.04], [4.161, 5.885, 5.202], [4.161, 7.356, 7.282], [6.242, 8.828, 7.282], [6.242, 10.299, 5.202], [4.161, 5.885, 9.363], [4.161, 7.356, 11.444], [6.242, 8.828, 11.444], [6.242, 10.299, 9.363], [4.161, 5.885, 13.524], [4.161, 7.356, 15.605], [6.242, 8.828, 15.605], [6.242, 10.299, 13.524], [0.055, 0.259, 17.711], [8.292, 1.649, 19.97], [1.997, 2.978, 19.94], [2.047, 4.312, 17.687], [8.244, 0.146, 21.915], [8.293, 1.633, 23.871], [2.097, 2.885, 23.904], [2.066, 4.365, 21.941], [8.236, 5.839, 17.617], [8.289, 7.291, 19.833], [2.096, 8.804, 19.835], [2.159, 10.237, 17.653], [0.011, 5.761, 21.986], [0.065, 7.172, 23.994], [1.98, 8.687, 23.99], [2.046, 10.343, 21.953], [4.136, 0.169, 17.581], [4.172, 1.544, 19.827], [6.312, 3.076, 19.832], [6.279, 4.332, 17.669], [4.236, 0.047, 21.993], [4.189, 1.536, 23.973], [6.223, 2.977, 23.998], [6.266, 4.377, 21.945], [4.256, 5.724, 17.726], [4.201, 7.266, 19.847], [6.235, 8.91, 19.959], [6.177, 10.364, 17.79], [4.164, 5.655, 21.893], [4.092, 7.16, 23.998], [6.301, 8.819, 23.939], [6.271, 10.462, 21.85], [0.055, 0.259, 26.146], [8.292, 1.649, 28.406], [1.997, 2.978, 28.376], [2.047, 4.312, 26.123], [8.244, 0.146, 30.351], [8.293, 1.633, 32.307], [2.097, 2.885, 32.34], [2.066, 4.365, 30.377], [8.236, 5.839, 26.053], [8.289, 7.291, 28.269], [2.096, 8.804, 28.271], [2.159, 10.237, 26.089], [0.011, 5.761, 30.422], [0.065, 7.172, 32.43], [1.98, 8.687, 32.426], [2.046, 10.343, 30.388], [4.136, 0.169, 26.017], [4.172, 1.544, 28.263], [6.312, 3.076, 28.267], [6.279, 4.332, 26.105], [4.236, 0.047, 30.429], [4.189, 1.536, 32.409], [6.223, 2.977, 32.433], [6.266, 4.377, 30.381], [4.256, 5.724, 26.161], [4.201, 7.266, 28.283], [6.235, 8.91, 28.394], [6.177, 10.364, 26.226], [4.164, 5.655, 30.329], [4.092, 7.16, 32.434], [6.301, 8.819, 32.375], [6.271, 10.462, 30.286]]}, "superlattice_after_relaxing": {"cell_A": [[8.323, 0.0, 0.0], [0.0, 11.77, 0.0], [0.0, 0.0, 33.517]], "symbols": ["In", "P", "In", "P", "In", "P", "In", "P", "In", "P", "In", "P", "In", "P", "In", "P", "In", "P", "In", "P", "In", "P", "In", "P", "In", "P", "In", "P", "In", "P", "In", "P", "In", "P", "In", "P", "In", "P", "In", "P", "In", "P", "In", "P", "In", "P", "In", "P", "In", "P", "In", "P", "In", "P", "In", "P", "In", "P", "In", "P", "In", "P", "In", "P", "Hg", "Se", "Zn", "Te", "Zn", "Se", "Zn", "Se", "Zn", "Te", "Zn", "Te", "Zn", "Se", "Zn", "Te", "Zn", "Te", "Zn", "Se", "Zn", "Se", "Zn", "Se", "Zn", "Te", "Zn", "Te", "Zn", "Te", "Hg", "Se", "Hg", "Se", "Zn", "Te", "Zn", "Se", "Zn", "Se", "Zn", "Te", "Zn", "Te", "Zn", "Se", "Zn", "Te", "Zn", "Te", "Zn", "Se", "Zn", "Se", "Zn", "Se", "Zn", "Te", "Zn", "Te", "Zn", "Te", "Hg", "Se"], "positions_A": [[0.046, 0.001, 1.071], [0.013, 1.472, 3.128], [2.081, 2.94, 3.096], [2.081, 4.28, 0.946], [-0.001, -0.035, 5.181], [-0.002, 1.461, 7.243], [2.079, 2.932, 7.234], [2.083, 4.419, 5.166], [-0.002, -0.004, 9.326], [-0.001, 1.441, 11.418], [2.077, 2.916, 11.394], [2.077, 4.394, 9.322], [-0.006, -0.032, 13.51], [-0.013, 1.57, 15.484], [2.119, 2.907, 15.458], [2.089, 4.427, 13.439], [0.016, 5.755, 1.05], [0.004, 7.33, 3.056], [2.08, 8.82, 3.048], [2.064, 10.246, 0.931], [-0.007, 5.878, 5.162], [-0.006, 7.336, 7.254], [2.077, 8.806, 7.247], [2.081, 10.265, 5.156], [-0.004, 5.868, 9.344], [-0.002, 7.345, 11.424], [2.071, 8.831, 11.408], [2.074, 10.29, 9.321], [-0.007, 5.871, 13.515], [-0.024, 7.262, 15.641], [2.08, 8.672, 15.515], [2.08, 10.267, 13.52], [4.12, -0.032, 1.041], [4.151, 1.461, 3.098], [6.245, 2.92, 3.056], [6.258, 4.305, 0.924], [4.16, -0.026, 5.173], [4.159, 1.457, 7.249], [6.238, 2.934, 7.236], [6.238, 4.398, 5.146], [4.156, -0.01, 9.339], [4.154, 1.438, 11.438], [6.237, 2.908, 11.415], [6.239, 4.389, 9.335], [4.159, -0.015, 13.547], [4.169, 1.44, 15.643], [6.199, 2.951, 15.532], [6.225, 4.422, 13.47], [4.163, 5.714, 1.125], [4.16, 7.334, 3.089], [6.245, 8.805, 3.086], [6.259, 10.388, 1.092], [4.166, 5.885, 5.186], [4.161, 7.341, 7.269], [6.24, 8.811, 7.263], [6.239, 10.267, 5.178], [4.158, 5.865, 9.346], [4.156, 7.365, 11.405], [6.243, 8.822, 11.4], [6.241, 10.296, 9.328], [4.16, 5.895, 13.48], [4.173, 7.239, 15.628], [6.23, 8.704, 15.485], [6.234, 10.277, 13.494], [0.006, 0.334, 17.598], [8.288, 1.639, 19.955], [1.994, 2.974, 19.971], [2.056, 4.477, 17.795], [8.244, 0.172, 21.931], [8.295, 1.637, 23.906], [2.097, 2.891, 23.955], [2.067, 4.357, 21.979], [8.212, 5.98, 17.586], [8.281, 7.301, 19.899], [2.09, 8.79, 19.934], [2.147, 10.3, 17.804], [0.018, 5.76, 22.033], [0.064, 7.187, 24.028], [1.98, 8.696, 24.028], [2.045, 10.371, 22.008], [4.168, 0.175, 17.594], [4.183, 1.554, 19.851], [6.316, 3.087, 19.882], [6.253, 4.452, 17.765], [4.24, 0.064, 22.022], [4.191, 1.545, 24.007], [6.227, 2.979, 24.031], [6.27, 4.383, 21.988], [4.257, 5.945, 17.574], [4.201, 7.277, 19.86], [6.229, 8.909, 20.014], [6.183, 10.304, 17.801], [4.164, 5.65, 21.897], [4.088, 7.167, 24.001], [6.292, 8.832, 23.977], [6.273, 10.482, 21.881], [0.067, 0.249, 26.179], [8.297, 1.672, 28.431], [2.002, 3.0, 28.433], [2.048, 4.323, 26.166], [8.243, 0.156, 30.352], [8.322, 1.554, 32.405], [2.095, 2.967, 32.515], [2.068, 4.359, 30.458], [8.238, 5.847, 26.077], [8.291, 7.297, 28.288], [2.101, 8.799, 28.316], [2.173, 10.236, 26.133], [0.023, 5.772, 30.436], [0.078, 7.278, 32.39], [1.965, 8.865, 32.563], [2.046, 10.371, 30.401], [4.139, 0.177, 26.043], [4.177, 1.571, 28.275], [6.317, 3.094, 28.284], [6.281, 4.347, 26.125], [4.244, 0.051, 30.409], [4.186, 1.544, 32.394], [6.258, 2.981, 32.504], [6.286, 4.365, 30.415], [4.256, 5.733, 26.167], [4.207, 7.259, 28.299], [6.236, 8.912, 28.436], [6.178, 10.371, 26.266], [4.177, 5.643, 30.348], [4.081, 7.314, 32.353], [6.308, 8.995, 32.594], [6.277, 10.462, 30.324]]}, "run_times": ["r²SCAN+rVV10 relaxation of a strained layer in VASP, 2 runs (4 to 32 atoms): 53 to 3,780 s each on 16 vCPUs (AMD EPYC, Intel Xeon).", "r²SCAN and HSE06 levels of a strained layer in VASP, 2 runs (4 to 32 atoms): 90 to 2,517 s each on 16 vCPUs (AMD EPYC, Intel Xeon).", "r²SCAN levels of a strained layer, without and with spin–orbit coupling, in VASP, 2 runs (4 to 32 atoms): 52 to 1,101 s each on 16 vCPUs (AMD EPYC, Intel Xeon).", "r²SCAN relaxation of the superlattice in VASP (128 atoms): 3,268 s on 60 vCPUs (Intel Xeon)."]}